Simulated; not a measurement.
{"reaction": "GeBr4 + NH3 → GeBr3(NH2) + HBr", "what": "Exchange of Br in germanium tetrabromide with NH3, in the gas", "ligands": {"NH2": "amido"}, "about": "Each species is calculated as one uncharged molecule in vacuum, in its lowest form found, whatever its form in a real solid, liquid or vapour. Molecules are chosen to fill series, and some have never been made.", "series": ["Exchange of Br in MBr4 with NH3, in the gas", "Exchange of X in GeX4 with NH3, in the gas", "Exchange of Br in GeBr4 with a co-reactant, in the gas"], "method": {"program": "The DFT code, in Gaussian basis sets, with all electrons and scalar relativity (X2C).", "structures": "Shapes, conformers and spins were searched with the learned potential OrbMol-v2. The lowest few of each spin were then relaxed in PBE0-D3(BJ), which also gave the harmonic vibrations. That used x2c-TZVPPall on C and H, and the energies' basis on other atoms.", "energies": "Single points on those structures, each with a search for lower electronic states, in x2c-TZVPPall (quadruple zeta from K on) with added diffuse functions, and with no counterpoise correction. Open shells are unrestricted, and so is a singlet where that lowers it. Each species has the spin that is lowest in ωB97M-V, which is the main method. ωB97M(2) is a double hybrid.", "CCSD(T)": "On restricted Hartree–Fock orbitals, in x2c-TZVPPall, plus MP2's change on going to x2c-QZVPPall with added diffuse functions. Hf to Hg instead have cc-pwCVTZ-PP and cc-pwCVQZ-PP, with core potentials. The valence is correlated, with any shells just under it, and the rest is frozen. It isn't extrapolated to a complete basis.", "thermal_terms": "An ideal gas at 1 bar, of rigid rotors with PBE0-D3(BJ)'s unscaled harmonic vibrations. The entropy of modes under about 100 cm⁻¹ is damped by Grimme's formula. Only one conformer counts, so entropies and free energies of floppy molecules are rough. All the methods share these terms, and the spin–orbit shift.", "charges_and_bond_orders": "Intrinsic charges and spin populations come from the DFT code's own form of intrinsic atomic orbitals, and bond orders are Wiberg–Mayer indices in similar orbitals.", "spin_orbit_coupling": "Only degenerate radicals' first-order lowering is counted, from their PBE0 orbitals, or for a free atom from the DFT code's built-in PBE atom."}, "check_against_measurements": "This reaction counts as unchecked, as the check had too few cases like it. On 30 measured exchange enthalpies (nearly all the mean, per ligand, of replacing all of a centre's halides, methyls or hydrides with HF or water), ωB97M-V is off by a mean of 5 kJ/mol (11%), and passes the marks that were set beforehand.", "check_of_the_search": "Of 139 random reactions that were searched again, with 2.5 times the effort and other random starts, 0 of 263 species and 2 of 32 saddles came out over 4 kJ/mol lower. The largest fall in a barrier was 41 kJ/mol (13%). The reaction enthalpies moved by a mean of 0.1 kJ/mol (0.04%). That leaves out 1 whose repeat hadn't ended.", "products_less_reactants": {"enthalpy_at_298_K_kJ_per_mol": {"ωB97M-V": 48.0, "PBE0-D3(BJ)": 53.0, "r²SCAN-D4": 49.9, "ωB97M(2)": 48.8, "CCSD(T)": 45.9}, "agreement": "The 5 values agree on its sign. They span 7 kJ/mol, or 15% of ωB97M-V's.", "its_parts_kJ_per_mol": {"ωB97M-V electronic energy": 57.5, "spin–orbit shift": 0.0, "PBE0-D3(BJ) zero-point energy": -8.9, "heating to 298 K": -0.7}, "PBE0-D3(BJ)_entropy_at_298_K_J_per_mol_K": 22, "ωB97M-V_Gibbs_energy_at_1_bar_kJ_per_mol": {"298 K": 41, "500 K": 36, "700 K": 29}, "D3(BJ)_dispersion's_part_of_PBE0's_value_kJ_per_mol": 1.5}, "barrier": {"path": "One step, in the reactant's spin, in which one molecule of the co-reactant binds to the centre, and passes a hydrogen to the leaving ligand's donor atom. No other mechanism was searched, and one may be faster. Any complex of the two reactants isn't calculated here. Where a Lewis acid meets a base such as NH3 or H2O, the barrier from their complex can be higher by 100 kJ/mol or more.", "search": "It's the lowest found in 16 tries with the learned potential OrbMol-v2, refined in PBE0-D3(BJ). It was followed downhill to both sides in PBE0-D3(BJ) too.", "check_against_measurements": "This kind of step is unchecked, as the check had no such case. A check on 9 measured activation energies (of β-hydride elimination from alkyls of B, Al and Ga, and of the decay of SiH4, Si2H6 and GeH4) missed its marks, as only 5 gave a saddle in PBE0. With ωB97M-V added for such saddles, 9 of the same cases give one, and ωB97M-V is off by a mean of 10 kJ/mol (6.3%), and most on Si2H6, whose saddle lies under its products. Its changes between like molecules are 83% off, and too few are clear for a verdict.", "from_the_separate_reactants_to_the_saddle_without_tunnelling": {"enthalpy_at_298_K_kJ_per_mol": {"ωB97M-V": 65.8, "PBE0-D3(BJ)": 58.8, "r²SCAN-D4": 59.3, "ωB97M(2)": 67.4, "CCSD(T)": 68.5}, "agreement": "The 5 values agree on its sign. They span 10 kJ/mol, or 15% of ωB97M-V's.", "its_parts_kJ_per_mol": {"ωB97M-V electronic energy": 65.6, "spin–orbit shift": 0.0, "PBE0-D3(BJ) zero-point energy": 5.8, "heating to 298 K": -5.7}, "PBE0-D3(BJ)_entropy_at_298_K_J_per_mol_K": -143, "ωB97M-V_Gibbs_energy_at_1_bar_kJ_per_mol": {"298 K": 108, "500 K": 138, "700 K": 168}, "D3(BJ)_dispersion's_part_of_PBE0's_value_kJ_per_mol": -11.2}, "saddle_in_PBE0-D3(BJ)": {"imaginary_wavenumber_cm⁻¹": 90, "breaking": [{"bond": "N–H", "length_Å": 1.106, "order": 0.61}, {"bond": "Ge–Br", "length_Å": 3.271, "order": 0.12}], "forming": [{"bond": "Br–H", "length_Å": 1.922, "order": 0.28}, {"bond": "Ge–N", "length_Å": 1.934, "order": 0.64}], "moving_hydrogen's_intrinsic_charge_e": 0.3, "centre's_intrinsic_charge_e": 0.89, "atoms_Å": "Ge 0.000 0.000 0.000; Br 2.206 -0.671 -0.080; Br 0.002 2.032 0.966; Br -1.135 -1.703 0.935; Br -2.988 0.918 -0.961; N -0.324 0.114 -1.903; H -1.382 0.436 -1.901; H 0.287 0.798 -2.341; H -0.195 -0.788 -2.354"}}, "rates": {"method": "Transition-state theory for this one path, with no tunnelling or recrossing, for a free precursor molecule in 100 Pa of the co-reactant. It's capped where the step or its reverse would outrun the collisions of hard spheres 5 Å across. Where the two bind by over about 90 kJ/mol, most of the precursor can be held as their complex, and reacts more slowly than this. It's the forward rate alone, in the high-pressure limit, so a small molecule at a reactor's pressure can be far slower, and a surface far faster. The rates aren't checked against measurements, and an error of 10 kJ/mol changes one 8-fold at 300 °C. The methods share their entropies, whose error can be tenfold too, and isn't in the spread.", "200 °C": {"log10_of_the_rate_per_s": {"ωB97M-V": -4.8, "PBE0-D3(BJ)": -4.1, "r²SCAN-D4": -4.1, "ωB97M(2)": -5.0, "CCSD(T)": -5.1}, "spread_across_methods_in_powers_of_ten": 1.1, "in_ωB97M-V": {"set_by": "the saddle", "ΔH_kJ_per_mol": 65, "log10_of_the_prefactor_of_exp(−ΔH/RT)_per_s": 2.3}}, "300 °C": {"log10_of_the_rate_per_s": {"ωB97M-V": -3.5, "PBE0-D3(BJ)": -2.9, "r²SCAN-D4": -3.0, "ωB97M(2)": -3.7, "CCSD(T)": -3.8}, "spread_across_methods_in_powers_of_ten": 0.9, "in_ωB97M-V": {"set_by": "the saddle", "ΔH_kJ_per_mol": 65, "log10_of_the_prefactor_of_exp(−ΔH/RT)_per_s": 2.4}}, "400 °C": {"log10_of_the_rate_per_s": {"ωB97M-V": -2.6, "PBE0-D3(BJ)": -2.1, "r²SCAN-D4": -2.1, "ωB97M(2)": -2.7, "CCSD(T)": -2.8}, "spread_across_methods_in_powers_of_ten": 0.8, "in_ωB97M-V": {"set_by": "the saddle", "ΔH_kJ_per_mol": 66, "log10_of_the_prefactor_of_exp(−ΔH/RT)_per_s": 2.5}}}, "species": [{"species": "GeBr4", "name": "germanium tetrabromide", "formula": "Br4Ge", "spin": "singlet", "starts_relaxed": {"by the learned potential": 16, "by DFT, until clearly higher": 3}, "in_PBE0-D3(BJ)": {"bonds_to_the_centre": [{"ligand": "Br", "count": 4, "distances_Å": {"Ge–Br": 2.275}, "bond_order": 0.92, "relaxed_force_constant_N_per_m": 218, "ligand's_intrinsic_charge_e": -0.19}], "angles_degrees": {"Br–Ge–Br": [109, 110]}, "centre's_charge_e": {"intrinsic": 0.75, "Bader": 1.6}, "dipole_moment_D": 0.0, "highest_filled_level_eV": -8.76, "orbital_gap_eV": 5.69, "zero_point_energy_kJ_per_mol": 10.2, "entropy_at_298_K_J_per_mol_K": 389, "strongest_harmonic_infrared_bands_[cm⁻¹,km/mol]": [[109, 5], [332, 168]], "atoms_Å": "Ge 0.000 0.000 0.000; Br 1.658 -1.247 -0.936; Br 0.696 2.158 0.194; Br -0.501 -0.828 2.059; Br -1.852 -0.083 -1.319"}}, {"species": "NH3", "name": "ammonia", "formula": "H3N", "smiles": "N", "spin": "singlet"}, {"species": "GeBr3(NH2)", "name": "aminotribromogermane", "formula": "H2Br3GeN", "spin": "singlet", "starts_relaxed": {"by the learned potential": 24, "by DFT, until clearly higher": 4}, "in_PBE0-D3(BJ)": {"bonds_to_the_centre": [{"ligand": "Br", "count": 2, "distances_Å": {"Ge–Br": 2.277}, "bond_order": 0.92, "relaxed_force_constant_N_per_m": 219, "ligand's_intrinsic_charge_e": -0.21}, {"ligand": "Br", "count": 1, "distances_Å": {"Ge–Br": 2.299}, "bond_order": 0.86, "relaxed_force_constant_N_per_m": 200, "ligand's_intrinsic_charge_e": -0.24}, {"ligand": "NH2", "count": 1, "distances_Å": {"Ge–N": 1.806}, "bond_order": 0.92, "relaxed_force_constant_N_per_m": 337, "ligand's_intrinsic_charge_e": -0.26}], "angles_degrees": {"Br–Ge–Br": [108, 111], "Br–Ge–N": [107, 108, 115]}, "centre's_charge_e": {"intrinsic": 0.93, "Bader": 1.77}, "dipole_moment_D": 1.99, "highest_filled_level_eV": -8.35, "orbital_gap_eV": 6.14, "zero_point_energy_kJ_per_mol": 76.0, "entropy_at_298_K_J_per_mol_K": 405, "strongest_harmonic_infrared_bands_[cm⁻¹,km/mol]": [[319, 57], [333, 67], [579, 184], [3547, 37], [3649, 32]], "atoms_Å": "Ge 0.000 0.000 0.000; Br 1.879 -0.742 1.050; Br -0.332 -1.094 -1.969; Br 0.297 2.230 -0.474; N -1.406 -0.373 1.070; H -1.323 0.043 1.989; H -2.293 -0.111 0.660"}}, {"species": "HBr", "name": "hydrogen bromide", "formula": "HBr", "smiles": "Br", "spin": "singlet"}], "run_times": ["search over shapes, conformers and spins, with the learned potential OrbMol-v2, 4 runs (2 to 7 atoms): 10 to 40 s each on 4 vCPUs (AMD EPYC).", "PBE0-D3(BJ) relaxations and vibrations, in the DFT code, 4 runs (2 to 7 atoms): 6 to 1,045 s each on 4 vCPUs (AMD EPYC).", "single points in four functionals, with PBE0's charges and bond orders, in the DFT code, 4 runs (2 to 7 atoms): 10 to 134 s each on 4 vCPUs (AMD EPYC).", "CCSD(T) in a triple-zeta basis, and MP2 in a quadruple-zeta one, in the DFT code, 3 runs (5 to 9 atoms): 44 to 267 s each on 16 vCPUs (AMD EPYC).", "CCSD(T) in a triple-zeta basis, and MP2 in a quadruple-zeta one, in the DFT code, 2 runs (2 to 4 atoms): 3 s each on 4 vCPUs (AMD EPYC).", "search for the saddle point, with the learned potential OrbMol-v2 (9 atoms): 97 s on 4 vCPUs (AMD EPYC).", "PBE0-D3(BJ) saddle search and vibrations, in the DFT code (9 atoms): 848 s on 8 vCPUs (AMD EPYC).", "single points in four functionals, with PBE0's charges and bond orders, in the DFT code (9 atoms): 136 s on 8 vCPUs (AMD EPYC)."]}